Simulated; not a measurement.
{"formula": "V12FeSi3", "space_group": "Pmmm", "property": "magnetic moments under pressure", "method": {"name": "r²SCAN, from cells of slightly less and more volume with the shape and atoms relaxed, at 0 K", "program": "dft", "known_error": "In our tests of r²SCAN on three strongly magnetic metals, the net moment's fall with pressure was within 12% of the measured one in two of them, but three times too small in YFe₂, and in 29 crystals whose d ln m/d ln V was 1 or more, another meta-GGA found no magnetic order in half, and typically differed by a factor of two in the rest."}, "notes": ["The remaining notes are on the crystal's structure and ground state.", "r²SCAN puts the magnetic metals Cr, Fe and Co too low in energy beside many of their compounds, so one that has been made can seem unstable, most of all where that element is among its competing phases.", "r²SCAN can give a metal moments that are too large, or that the real one lacks, and can choose the wrong order."], "caution": "The crystal's structure or ground state is in some doubt; see the notes after the results.", "values": {"log_moment_slope_with_log_volume": 8.68, "hydrostatic_bulk_modulus_GPa": 197}, "structure": {"cell": {"a": 4.655, "b": 4.663, "c": 9.352}, "sites": [["V", "2m", 0, 0.2527, 0], ["V", "2n", 0, 0.2442, 0.5], ["V", "2s", 0.5, 0, 0.1177], ["V", "2s", 0.5, 0, 0.3702], ["V", "4x", 0.2525, 0.5, 0.2477], ["Fe", "1f", 0.5, 0.5, 0], ["Si", "1h", 0.5, 0.5, 0.5], ["Si", "2q", 0, 0, 0.2506]], "relaxed_in": "r²SCAN", "starting_structure": "a calculated one from the Alexandria database"}, "ground_state": {"method": "r²SCAN", "program": "dft", "energy_above_hull_meV_per_atom": 3, "magnetic_order": "ferrimagnetic", "kind_of_order_is_decided_in_this_method": false}, "notes_on_the_results": {"notes": ["With 2% less and more volume (steps of 0.02 in ln V), and the shape and atoms relaxed, in the same magnetic order, the pressure changes by +4.11 and −3.77 GPa, which is a bulk modulus of 197 GPa. Each 1% of volume changes a by 0.34%, b by 0.33% and c by 0.33%.", "The integral of the spin density's size, which is 0.22 μB per atom, changes by −17.56% when squeezed and by +17.17% when stretched, so d ln m/d ln V is 8.68. The net moment changes by −0.150 and +0.190 μB per formula unit.", "The remaining notes are on the crystal's structure and ground state.", "The magnetic order is undecided, since the lowest states are too close to rank with confidence."]}, "run_times": {"this_property": ["r²SCAN relaxation in a fixed cell, 8 runs (16 atoms, 448 k-points, spin-polarised): from 86 s (3 steps) to 3.3 min (6 steps) on 16 vCPUs, summing to 17 min."]}}